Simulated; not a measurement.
{"formula": "TiVO4", "space_group": "P2/c", "property": "lattice thermal conductivity", "of": {"temperature_K": 300}, "method": {"name": "harmonic phonons by finite displacements in r²SCAN+U", "program": "Our DFT code for the forces and phonopy 4.13 for the interpolation, with our own scripts for the force constants and sums", "known_error": "In our tests of r²SCAN, 11 of 136 crystals with a measured structure had an imaginary mode, and in 7 crystals whose lowest mode was at 20i to 73i cm⁻¹, VASP's lay within 9 cm⁻¹ of it."}, "notes": ["Wavevectors q are in the reciprocal axes of the conventional cell.", "The remaining notes are on the crystal's structure and ground state.", "r²SCAN+U can choose the wrong magnetic order, or give one to a crystal that really has none.", "A U can give moments to a compound with one d electron that really has none, as it does the metal SrVO₃, and VO₂, whose ions really pair."], "caution": "Some of these results are doubtful; see the notes after them.", "values": {"conductivity_W_per_m_K": null}, "structure": {"cell": {"a": 4.512, "b": 5.415, "c": 4.928, "beta": 90.9}, "sites": [["Ti", "2e", 0, 0.1732, 0.25], ["V", "2f", 0.5, 0.6652, 0.25], ["O", "4g", 0.2287, 0.127, 0.5864], ["O", "4g", 0.2758, 0.379, 0.0831]], "relaxed_in": "r²SCAN+U (U = 1.4 eV on Ti and 1 eV on V)", "starting_structure": "a calculated one from the Alexandria database"}, "ground_state": {"method": "r²SCAN+U", "program": "our DFT code", "energy_above_hull_meV_per_atom": 30, "magnetic_order": "ferromagnetic"}, "notes_on_the_results": {"notes": ["No conductivity was calculated, since the Boltzmann equation needs every phonon to be real.", "There are imaginary modes at 8 of the 8 wavevectors that were calculated. The lowest calculated mode is 640i cm⁻¹ at q = (0, 1/2, 0). It has 78% of its kinetic energy on O and 14% on V. O moves furthest. So the crystal, as calculated, would distort at 0 K.", "With a Hubbard U, so large an imaginary mode probably means that the electrons' calculated state is itself unstable, or nearly so, to an order of charges or orbitals that its cell or symmetry leaves out. It then doesn't show that the real crystal distorts. So none of its frequencies counts as a value.", "The remaining notes are on the crystal's structure and ground state.", "Another structure of this formula, one from Alexandria in space group C2/m, lies 25 meV per atom below the crystal.", "The gap depends on the magnetic order: on the k-points of the final runs in r²SCAN+U, an order with opposed spins at +2.4 meV per V has a gap about 0.4 eV wider than the given order's."]}, "run_times": {"this_property": ["Our DFT code, r²SCAN+U single point, 85 runs (spin-polarised): from 22 s (12 atoms, 480 k-points) to 4.2 min (24 atoms, 240 k-points) on 16 vCPUs, summing to 2.8 h.", "Our DFT code, PBEsol+U single point, 5 runs (12 atoms, spin-polarised): from 7 s (48 k-points, light settings) to 18 s (300 k-points) on 4 vCPUs (Intel Xeon), summing to 59 s.", "Our DFT code, PBEsol+U single point (12 atoms, 384 k-points, spin-polarised): 6 s on 16 vCPUs (AMD EPYC).", "Our DFT code, PBEsol+U search for the lowest filling of the orbitals, 2 runs (12 atoms, 24 k-points, spin-polarised, light settings): 6 to 48 s each on 4 vCPUs (Intel Xeon).", "Our DFT code, PBEsol+U relaxation (12 atoms, 144 k-points, spin-polarised, 7 steps): 12 s on 16 vCPUs (Intel Xeon).", "Our DFT code, PBEsol+U single point with band energies (12 atoms, 300 k-points, bands at 289 k-points, spin-polarised): 10 s on 16 vCPUs (AMD EPYC).", "Our DFT code, PBEsol+U single point with band energies, 2 runs (12 atoms, 300 k-points, spin-polarised): 22 s (bands at 9 k-points) and 31 s (bands at 20 k-points) on 4 vCPUs (Intel Xeon).", "Our DFT code, PBEsol+U DFPT permittivity and Born charges with their ground state (12 atoms, 300 k-points, 1,200-point k-mesh for the field's response in a reduced basis, 1,680-point k-mesh for the sum of the electric susceptibility, spin-polarised): 6.8 min on 16 vCPUs (Intel Xeon).", "phonopy, phonon spectrum and thermal properties from given force constants (12 atoms): 5 s on 4 vCPUs (AMD EPYC).", "phonopy, phonon density of states from given force constants (12 atoms): 3 s on 4 vCPUs (AMD EPYC).", "Together these used 47 vCPU-hours."]}}